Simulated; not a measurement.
{"formula": "Cu5Sc5O13", "space_group": "P1", "property": "surface energy and band edges", "of": {"face": "(0 1 0)", "terminations": ["O, with 5 Cu at 0.27 Å beneath it as cut", "2 O, with 3 O at 0.11 Å beneath it as cut"]}, "method": {"name": "r²SCAN on a slab, with HSE06 for the band edges that are marked so", "program": "dft"}, "notes": ["Those differ slightly, which adds to the error of any difference between the runs, and can by itself fail a check.", "The cut breaks 10.6 Cu–O (1.82 to 1.89 Å) and 2.1 Sc–O (2.26 Å) bonds per nm², for the two new faces together.", "The slab's two sides differ, so its energy and stress are their means, and any pair of numbers is in the order of the terminations.", "The slab is bare and stoichiometric. A learned potential (PET-OMat) chose its cut and starting positions, from which r²SCAN relaxed it, with its middle held.", "The remaining notes are on the crystal's structure and ground state.", "r²SCAN can choose the wrong magnetic order, or give one to a crystal that really has none."], "caution": "Some of these results are doubtful; see the notes after them.", "values": {"mean_surface_energy_J_per_m2": null, "ionisation_energy_eV": null, "electron_affinity_eV": null}, "structure": {"cell": {"a": 5.748, "b": 5.948, "c": 8.702, "alpha": 71.32, "beta": 70.71, "gamma": 81.2}, "sites": [["Cu", "1a", 0, 0, 0], ["Cu", "1a", 0.16, 1.0007, 0.6283], ["Cu", "1a", 0.3537, 0.0085, 0.2411], ["Cu", "1a", 0.5577, 1, 0.8449], ["Cu", "1a", 0.7501, 0.0157, 0.4428], ["Sc", "1a", 0.0619, 0.5141, 0.3305], ["Sc", "1a", 0.2613, 0.4582, 0.9442], ["Sc", "1a", 0.4607, 0.5545, 0.524], ["Sc", "1a", 0.6643, 0.5118, 0.1282], ["Sc", "1a", 0.8616, 0.4602, 0.7379], ["O", "1a", 0.1625, 0.67, 0.7115], ["O", "1a", 0.1643, 0.3328, 0.5536], ["O", "1a", 0.2903, 0.0557, 0.0381], ["O", "1a", 0.3415, 0.3321, 0.1846], ["O", "1a", 0.3866, 0.6872, 0.2847], ["O", "1a", 0.4232, 0.9568, 0.446], ["O", "1a", 0.5272, 0.3358, 0.7482], ["O", "1a", 0.5726, 0.6648, 0.8963], ["O", "1a", 0.7424, 0.3426, 0.3713], ["O", "1a", 0.813, 0.6899, 0.4996], ["O", "1a", 0.8956, 0.0486, 0.8035], ["O", "1a", 0.9147, 0.3235, 0.979], ["O", "1a", 0.9911, 0.6703, 0.0928]], "relaxed_in": "r²SCAN", "starting_structure": "a calculated one from the Materials Project", "slab": {"atoms": 69, "thickness_A": 16.9, "surface_cell": {"a": 5.75, "b": 8.7, "gamma": 70.7}}}, "ground_state": {"method": "r²SCAN", "program": "dft", "energy_above_hull_meV_per_atom": 59, "magnetic_order": "ferrimagnetic"}, "notes_on_the_results": {"notes": ["The slab, or the cell that it's set against, may not have kept the crystal's state of spins and orbitals. So its figures are unreliable, and none is given as a value.", "The remaining notes are on the crystal's structure and ground state.", "Without a U, the gap in r²SCAN of a compound with moments on an open d shell can be several times too narrow."], "on_the_method": {"known_error": "None applies, since it gives no value."}}, "run_times": {"this_property": ["The learned potential PET-OMat, first guess at the structure, which DFT may not use (23 atoms): 13 s on 4 vCPUs (AMD EPYC).", "The learned potential PET-OMat, screening and relaxations of candidate slabs, 4 runs: from 3.4 min (at most 200 atoms, 3 faces) to 14 min (at most 96 atoms, 15 faces) on 16 vCPUs (AMD EPYC), summing to 25 min.", "r²SCAN single point, 28 runs (spin-polarised): from 40 s (46 atoms, 12 k-points, cell with vacuum) to 14 min (69 atoms, 70 k-points, cell with vacuum) on 16 vCPUs (AMD EPYC), summing to 2.6 h.", "r²SCAN single point, 4 runs (138 atoms, 35 k-points, spin-polarised, cell with vacuum): 12 to 20 min each on 32 vCPUs (AMD EPYC), summing to 58 min.", "r²SCAN relaxation in a fixed cell, 15 runs (spin-polarised, cell with vacuum): from 88 s (46 atoms, 12 k-points, 6 steps) to 21 min (69 atoms, 35 k-points, 11 steps) on 16 vCPUs (AMD EPYC), summing to 75 min.", "r²SCAN relaxation in a fixed cell, 2 runs (138 atoms, 20 k-points, spin-polarised, cell with vacuum): 10 min (5 steps) and 19 min (7 steps) on 32 vCPUs (AMD EPYC).", "r²SCAN single point with band energies, 2 runs (138 atoms, 35 k-points, bands at 17 k-points, spin-polarised, cell with vacuum): 14 to 23 min each on 32 vCPUs (AMD EPYC).", "r²SCAN single point with band energies, 3 runs (spin-polarised): from 23 s (23 atoms, 40 k-points, bands at 1 k-point) to 10 min (69 atoms, 70 k-points, bands at 29 k-points, cell with vacuum) on 16 vCPUs (AMD EPYC), summing to 11 min.", "HSE06 single point with band energies, 2 runs (23 atoms, 40 k-points, spin-polarised): 2.9 min (bands at 5 k-points) and 2.9 min (bands at 7 k-points) on 16 vCPUs (AMD EPYC).", "PBEsol+U single point, 2 runs (23 atoms, 12 k-points, spin-polarised): 18 to 26 s each on 4 vCPUs (AMD EPYC).", "PBEsol+U search for the lowest filling of the orbitals (23 atoms, 12 k-points, spin-polarised, light settings): 67 s on 4 vCPUs (AMD EPYC).", "HSE06 single point with band energies (23 atoms, 40 k-points, bands at 5 k-points, spin-polarised): 15 min on 16 vCPUs (AMD EPYC).", "HSE06 single point, 2 runs (92 atoms, 6 k-points, spin-polarised, cell with vacuum): 13 to 21 min each on 32 vCPUs.", "HSE06 single point, 3 runs (46 atoms, 12 k-points, spin-polarised, cell with vacuum): 7.9 to 9.7 min each on 16 vCPUs (AMD EPYC), summing to 26 min.", "Together these used 169 vCPU-hours.", "These runs were for 6 cuts of its faces together."]}}